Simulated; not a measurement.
{"formula": "Ca2GaAl", "space_group": "P4/mmm", "property": "plasma frequency and Fermi velocity", "method": {"name": "r²SCAN", "program": "The DFT code and BoltzTraP2 26.3.1", "known_error": "In our tests on 28 metals, its plasma frequencies missed the measured ones by 13% in the median and were mostly too high, most of all in the magnets Fe and FeSn, at 1.7 and 2.6 times the measured."}, "notes": ["BoltzTraP2 interpolated the bands from 195 irreducible k-points. The sums over the Fermi surface are at 300 K, without spin–orbit coupling. The plasma frequency is Drude's, unscreened. All electrons are taken to have one mean free path λ, which isn't calculated. Correlations that make electrons heavier are left out."], "structure": {"cell": {"a": 3.677, "c": 7.373}, "sites": [["Ca", "2g", 0, 0, 0.2426], ["Ga", "1c", 0.5, 0.5, 0], ["Al", "1d", 0.5, 0.5, 0.5]], "relaxed_in": "r²SCAN", "starting_structure": "a calculated one from the Alexandria database"}, "values": {"plasma_frequency_eV": 6.04, "rms_fermi_velocity_1e5_m_per_s": 8.86, "resistivity_times_mean_free_path_1e-16_ohm_m2": 12.4, "lowest_plasma_frequency_eV": 5.96, "highest_plasma_frequency_eV": 6.09, "resistivity_times_mean_free_path_along_best_axis_1e-16_ohm_m2": 12.1, "resistivity_times_mean_free_path_along_worst_axis_1e-16_ohm_m2": 12.9}, "ground_state": {"method": "r²SCAN", "program": "dft", "energy_above_hull_meV_per_atom": 85, "magnetic_order": "none"}, "notes_on_the_results": {"notes": ["The plasma frequency is 6.09 eV in the ab plane and 5.96 along c, with a root mean square of 6.04. On their own k-mesh, these sums have 0.44 states per eV and atom at the Fermi level.", "The resistivity times λ is 12.1 × 10⁻¹⁶ Ω m² in the ab plane and 12.9 along c, with a harmonic mean of 12.4.", "The remaining notes are on the crystal's structure and ground state.", "Another structure of this formula, one from Alexandria in space group Cmcm, lies 65 meV per atom below the crystal."]}, "run_times": {"this_property": ["r²SCAN single point with band energies, 3 runs (4 atoms, 432 k-points): from 11 s (bands at 90 k-points) to 11 s (bands at 320 k-points) on 4 vCPUs (Intel Xeon), summing to 33 s.", "BoltzTraP2, band interpolation and Boltzmann transport, 2 runs (4 atoms): 18 s (4 bands, 90 irreducible k-points) and 21 s (5 bands, 195 irreducible k-points) on 4 vCPUs (AMD EPYC).", "Together these used 4.8 vCPU-minutes."]}}